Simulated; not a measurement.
{"film": "amorphous GeO₂", "guest": "Hf", "charge": "+2", "method": "Plane-wave PAW DFT in our DFT code, at Γ, in fixed periodic cells with one added atom of the guest. Many starts were proposed by a learned potential, and r²SCAN found every structure here, with a cutoff of 330 eV, coarse grids and a held total spin. Energies are single points at those structures, with a free spin and the program's search for lower electronic states, in r²SCAN, r²SCAN+rVV10 and PBEsol at 570 eV, and in HSE06 and DD-PBE0 at 510 eV. (The cutoffs are smooth, and the program's warnings quote their upper ends, 10% higher.) Another method may prefer another site, spin or path than r²SCAN's. DD-PBE0 is PBE0 with 1/ε∞ of exact exchange, here 0.4. A full shell with a wide gap was tested for a magnetic state only in r²SCAN. There is no spin–orbit coupling, and no thermal or zero-point term. A cell's highest filled and lowest empty Kohn–Sham levels are given where they lie at the guest, shifted for its images, which can put them outside the gap.", "cells": "The film is modelled by 6 periodic cells, with no surface, which were chosen from 11 for a low energy and a wide gap. First the learned potential PET-MAD-S 1.6 quenched them from the melt at a median rate of about 60 K/ps, with springs to keep hot anions from pairing. r²SCAN, in an earlier build of our DFT code, then aged each by keeping whichever of over 100 local disturbances lowered it, and r²SCAN+rVV10 relaxed it to zero stress. This record uses 2 of them.", "check_against_measurements": "This film and charge haven't been checked. In the method's main check, which it missed, singly charged ions' barriers in SiO₂ and As₂Se₃ were about a quarter too low. Six looser comparisons were from 56% too low to 31% too high, and four disputed or doubtful measurements were missed by factors of 2 to 9.", "known_errors": "Cells' barriers scatter by a median 21% of their mean. A missed chain leaves a barrier too high, and a missed site too low. Searched twice as hard from another seed, 11 barriers under 2.8 eV moved by a mean of 7% (37% at worst). Higher ones are usually too high: 11 moved by a mean of 12% (39% at worst), mostly downwards. The RPA, at r²SCAN's structures, differed from 113 full shells' barriers by a mean of 4%, and VASP's r²SCAN from 14 barriers by 1%. In cells four times as large, 9 barriers at charge +1 moved by a mean of 1.4%, and 3 other saddles weren't found again. Real films have rarer and deeper traps, and other defects, than a few small cells do.", "film_alone": {"atoms_in_a_cell": {"Ge": 36, "O": 72}, "density_g_per_cm3": 3.45, "r²SCAN_permittivity_at_Γ_as_a_median_of_three_cells": {"static": 5.12, "optical": 2.5}, "gap_at_Γ_eV": {"r²SCAN": 4.08, "r²SCAN+rVV10": 4.04, "PBEsol": 3.39, "HSE06": 5.33, "DD-PBE0": 7.73}}, "definitions": "A cell's barrier is the highest top on the lowest chain of hops found that takes the guest from its lowest site to a site at least 10 Å away, and counts from the lowest site. The search, in r²SCAN, pulled the guest from the low sites in many directions, ran elastic bands between some of them, converged the saddles that mattered, and relaxed to both sides of each. The other methods were run only at the first site and r²SCAN's one or two highest tops, so they can miss their own highest. It's that atom's own barrier, with no field and no other defect. The charge is the whole cell's, and the barrier has no correction for its images. The film's strain energy is that of its atoms as they stand, with the guest taken away, over the untouched film. Its lasting change compares the last site with the first, each emptied and relaxed. Two of the film's atoms count as bonded up to 0.33 Å over their covalent radii's sum, unless both are Si, Ge, B or P and they share two or more N, O or C neighbours. A bond is listed as broken or made only if their distance also changes by over 0.5 Å, and a metal's contacts with metals, Si or Ge aren't listed.", "this_charge's_mean_energy_over_the_stablest_at_mid-gap_eV": {"r²SCAN": 0.0, "HSE06": 0.0}, "mean_barrier_eV": {"r²SCAN": 7.29, "r²SCAN+rVV10": 7.27, "PBEsol": 6.6, "HSE06": 7.51, "DD-PBE0": 8.19}, "methods_spread_percent_of_r²SCAN's": 22, "methods_agree_on_the_cells'_order": true, "rates": {"about": "log₁₀ of the rate a second of such a move, from each method's mean barrier, with an assumed prefactor of 10¹³ a second, no field, and the film and the charge unchanged. An error of 0.2 eV is 1.5 powers of ten at 400 °C.", "100 °C": {"r²SCAN": -85.5, "r²SCAN+rVV10": -85.2, "PBEsol": -76.1, "HSE06": -88.4, "DD-PBE0": -97.6, "r²SCAN's_slowest_and_fastest_cells": [-92.9, -78.0]}, "400 °C": {"r²SCAN": -41.6, "r²SCAN+rVV10": -41.4, "PBEsol": -36.4, "HSE06": -43.2, "DD-PBE0": -48.3, "r²SCAN's_slowest_and_fastest_cells": [-45.7, -37.5]}}, "by_cell": {"cell 1": {"search": "163 pulls (46 of them drawing together atoms of the film that had lost a bond) and 4 bands met 157 sites and 6 converged saddles, in 10,170 force calls, of which the last 7,979 gained little or nothing.", "barrier_eV": {"r²SCAN": 7.84, "r²SCAN+rVV10": 7.78, "PBEsol": 7.19, "HSE06": 8.23, "DD-PBE0": 9.1}, "r²SCAN": {"lowest_site": {"film's_bonds_changed": {"broken": {"Ge–O": 2}, "made": {"Ge–O": 1}}, "neighbours_Å": "O 1.91, O 1.94, O 2.08, O 2.13, O 2.20", "guest's_Bader_charge_e": 2.71, "cell's_moment_μB": 0, "film's_strain_energy_eV": 8.37, "atoms_within_3.6_Å_of_the_guest_xyz": "O -1.73 0.81 0.12; O 1.18 0.06 -1.54; O 0.93 -0.84 1.66; O -0.45 -2.08 0.00; O 0.87 1.87 0.78; Ge 0.25 -2.72 1.74; Ge 2.94 -0.01 -1.52; O -2.32 -1.40 -1.95; Ge 2.22 2.59 -0.21; Ge -1.77 -2.76 -1.03; O -0.63 1.28 3.13; Ge 0.76 2.17 2.58; Ge -3.37 0.99 0.71"}, "highest_top": {"distance_from_the_lowest_site_Å": 7.6, "film's_bonds_changed_since_then": {"broken": {"Ge–O": 4}, "made": {"Ge–O": 3}}, "neighbours_Å": "O 1.90, O 2.14, O 2.26, O 2.30, O 2.31, O 2.32, O 2.48", "guest's_Bader_charge_e": 2.75, "cell's_moment_μB": 0, "film's_strain_energy_eV": 14.93, "atoms_within_3.6_Å_of_the_guest_xyz": "O -0.12 -0.37 1.86; O 0.71 -0.08 -2.02; O -0.99 -2.02 -0.20; O 1.52 -1.72 -0.14; O -0.11 2.09 0.98; O -1.36 1.25 -1.40; O 2.32 0.61 0.63; Ge -0.40 1.20 2.56; Ge -0.85 0.34 -2.89; Ge 0.41 -3.02 0.38; Ge 2.53 -0.24 -2.45"}, "hops": [{"top_eV": 3.54, "neighbours_at_the_top_Å": "O 1.91, O 2.07, O 2.08, O 2.23, O 2.25, O 2.84", "next_site_eV": 2.05, "neighbours_there_Å": "O 1.92, O 1.95, O 1.97, O 2.26, O 2.29", "guest_moves_Å": 3.2, "film's_largest_move_Å": 1.9, "lesser_sites_passed": 2}, {"top_eV": 4.81, "top_is": "the highest point of a pull or a band, as no saddle converged", "neighbours_at_the_top_Å": "O 1.90, O 1.94, O 2.18, O 2.26, O 2.48, O 2.61", "next_site_eV": 3.44, "neighbours_there_Å": "O 1.91, O 1.92, O 1.94, O 2.22, O 2.47", "guest_moves_Å": 1.2, "film's_largest_move_Å": 1.2}, {"top_eV": 5.45, "neighbours_at_the_top_Å": "O 1.98, O 2.11, O 2.13, O 2.19, O 2.36, O 2.36, O 2.38", "next_site_eV": 3.98, "neighbours_there_Å": "O 1.87, O 2.01, O 2.14, O 2.32, O 2.34, O 2.35, O 2.42", "guest_moves_Å": 3.9, "film's_largest_move_Å": 2.7, "lesser_sites_passed": 5}, {"top_eV": 7.84, "top_is": "the highest point of a pull or a band, as no saddle converged", "neighbours_at_the_top_Å": "O 1.90, O 2.14, O 2.26, O 2.30, O 2.31, O 2.32, O 2.48", "next_site_eV": 4.18, "neighbours_there_Å": "O 1.90, O 2.09, O 2.12, O 2.18, O 2.22, O 2.29", "guest_moves_Å": 3.7, "film's_largest_move_Å": 1.9}, {"top_eV": 5.95, "top_is": "the highest point of a pull or a band, as no saddle converged", "neighbours_at_the_top_Å": "O 2.02, O 2.06, O 2.13, O 2.18, O 2.34, O 2.52, O 2.58", "next_site_eV": 3.35, "neighbours_there_Å": "O 1.95, O 1.99, O 2.23, O 2.24, O 2.35, O 2.35, O 2.53", "guest_moves_Å": 0.7, "film's_largest_move_Å": 2.2}, {"top_eV": 5.34, "neighbours_at_the_top_Å": "O 1.88, O 2.15, O 2.15, O 2.17, O 2.21, O 2.21", "next_site_eV": 5.29, "neighbours_there_Å": "O 1.88, O 2.13, O 2.13, O 2.15, O 2.21, O 2.21", "guest_moves_Å": 2.3, "film's_largest_move_Å": 1.1, "lesser_sites_passed": 2}], "film's_bonds_changed_at_the_end": {"broken": {"Ge–O": 5}, "made": {"Ge–O": 5}}, "lasting_change_in_the_film_eV": 6.77}}, "cell 2": {"search": "208 pulls (51 of them drawing together atoms of the film that had lost a bond) and 10 bands met 201 sites and 9 converged saddles, in 11,995 force calls, of which the last 7,883 gained little or nothing.", "barrier_eV": {"r²SCAN": 6.74, "r²SCAN+rVV10": 6.77, "PBEsol": 6.02, "HSE06": 6.79, "DD-PBE0": 7.28}, "r²SCAN": {"lowest_site": {"film's_bonds_changed": {"broken": {"Ge–O": 2}, "made": {"Ge–O": 1}}, "neighbours_Å": "O 1.92, O 1.93, O 2.12, O 2.23, O 2.33, O 2.42, O 2.65", "guest's_Bader_charge_e": 2.73, "cell's_moment_μB": 0, "film's_strain_energy_eV": 8.21, "atoms_within_3.6_Å_of_the_guest_xyz": "O 0.33 0.28 -1.87; O 0.30 -1.90 0.16; O 1.85 1.01 0.26; O -0.37 2.10 0.66; O -1.67 -0.45 1.57; O -2.25 -0.41 -0.78; O 0.75 -0.26 2.53; Ge -2.82 -1.44 0.57; Ge 1.36 2.90 0.38; Ge -0.78 -1.08 2.96; Ge -0.56 -3.21 0.95; Ge 3.48 0.26 0.07; Ge -3.14 1.11 -1.15; Ge -1.91 2.63 1.39"}, "highest_top": {"distance_from_the_lowest_site_Å": 6.9, "film's_bonds_changed_since_then": {"broken": {"Ge–O": 1}, "made": {"Ge–O": 4}}, "neighbours_Å": "O 1.93, O 2.15, O 2.15, O 2.18, O 2.42", "guest's_Bader_charge_e": 2.65, "cell's_moment_μB": 0, "lowest_empty_level": {"over_the_film's_valence_edge_eV": 2.08, "share_on_the_guest": 0.44}, "film's_strain_energy_eV": 10.9, "atoms_within_3.6_Å_of_the_guest_xyz": "O -1.11 1.37 -0.78; O 1.70 0.99 0.86; O -0.42 1.45 1.53; O 1.86 -0.49 -1.02; O -0.11 -0.21 -2.41; Ge -1.17 2.74 0.40; Ge 3.12 0.24 0.07; Ge 1.56 0.31 -2.78; Ge 1.11 2.67 1.55; O 0.61 3.33 -0.16; O 2.06 1.85 -2.16"}, "hops": [{"top_eV": 2.73, "neighbours_at_the_top_Å": "O 1.85, O 1.89, O 2.19, O 2.44, O 2.83", "next_site_eV": 1.93, "neighbours_there_Å": "O 1.90, O 1.94, O 2.13, O 2.30, O 2.31, O 2.41", "guest_moves_Å": 4.0, "film's_largest_move_Å": 2.4, "lesser_sites_passed": 2}, {"top_eV": 6.08, "top_is": "the highest point of a pull or a band, as no saddle converged", "neighbours_at_the_top_Å": "O 1.96, O 1.96, O 2.19, O 2.19, O 2.25, O 2.32", "next_site_eV": 1.93, "neighbours_there_Å": "O 1.89, O 1.94, O 2.18, O 2.27, O 2.27, O 2.45", "guest_moves_Å": 0.2, "film's_largest_move_Å": 1.1}, {"top_eV": 5.12, "neighbours_at_the_top_Å": "O 1.88, O 2.12, O 2.13, O 2.15, O 2.29, O 2.83", "next_site_eV": 4.28, "neighbours_there_Å": "O 1.90, O 2.08, O 2.12, O 2.17, O 2.31, O 2.48", "guest_moves_Å": 1.7, "film's_largest_move_Å": 1.7, "lesser_sites_passed": 1}, {"top_eV": 6.74, "top_is": "the highest point of a pull or a band, as no saddle converged", "neighbours_at_the_top_Å": "O 1.93, O 2.15, O 2.15, O 2.18, O 2.42", "next_site_eV": 3.64, "neighbours_there_Å": "O 1.95, O 2.02, O 2.16, O 2.21, O 2.22, O 2.73", "guest_moves_Å": 3.1, "film's_largest_move_Å": 2.9, "lesser_sites_passed": 1}, {"top_eV": 6.11, "neighbours_at_the_top_Å": "O 1.89, O 1.90, O 2.15, O 2.34", "next_site_eV": 4.83, "neighbours_there_Å": "O 1.91, O 1.92, O 2.07, O 2.43, O 2.46", "guest_moves_Å": 3.7, "film's_largest_move_Å": 1.4, "lesser_sites_passed": 4}, {"top_eV": 5.09, "neighbours_at_the_top_Å": "O 1.87, O 1.91, O 2.09, O 2.29", "next_site_eV": 3.92, "neighbours_there_Å": "O 1.90, O 1.96, O 2.07, O 2.18, O 2.23", "guest_moves_Å": 1.8, "film's_largest_move_Å": 1.1}], "film's_bonds_changed_at_the_end": {"broken": {"Ge–O": 4}, "made": {"Ge–O": 4}}, "lasting_change_in_the_film_eV": -2.32}}}, "doubts": ["Some of these results are doubtful; see the notes after them."], "notes_on_the_results": {"doubts": ["The highest top in cell 1 is the highest point of a pull or a band, as no saddle converged, so it's rough.", "In cell 1 the guest leaves the film damaged, so a lower way probably exists, which may be a collective one.", "At the highest top in cell 2, in r²SCAN, r²SCAN+rVV10, PBEsol and HSE06, an electron lies in the film, away from the guest.", "The highest top in cell 2 is the highest point of a pull or a band, as no saddle converged, so it's rough."]}, "run_times": ["further relaxations at one charge, in r²SCAN at the searches' cutoff, in our DFT code, 2 runs (109 atoms): 82 to 91 s each on one H100.", "a stretch of the search for hops, in r²SCAN at the searches' cutoff, in our DFT code, 4 runs (109 atoms): 387 to 995 s each on one H100.", "searches for saddles and their ends with a learned potential, and not DFT, 4 runs (109 atoms): 494 to 670 s each on one shared H100.", "single points in r²SCAN, with the search for lower states, in our DFT code, 8 runs (108 to 109 atoms): 166 to 1,308 s each on 8 vCPUs (AMD EPYC 9755).", "single points in r²SCAN, then r²SCAN+rVV10, then PBEsol, with the search for lower states, in our DFT code, 4 runs (109 atoms): 241 to 395 s each on 8 vCPUs (AMD EPYC 9755).", "single points in HSE06, then DD-PBE0, with the search for lower states, in our DFT code, 4 runs (109 atoms): 35 to 47 s each on one H100.", "relaxations of the film with the guest taken out, in r²SCAN at the searches' cutoff, in our DFT code, 2 runs (108 atoms): 581 to 651 s each on 4 vCPUs (AMD EPYC 9755)."]}